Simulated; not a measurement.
{"material": "amorphous Sb₄₁Te₅₉", "nominal_atomic_percent": {"Sb": 41.0, "Te": 59.0}, "how_its_cells_were_made": "A learned potential (a NEP) cooled 6 melts of about 100 atoms (starting temperature 1200 K) at 2.1 K/ps, under 0.3 GPa, and another, PET-MAD, annealed them. VASP, in r²SCAN+rVV10 without spin, then relaxed each glass's atoms and volume at 0 K. The melts were cooled under a load, which was chosen to bring six trial glasses near their measured densities. So fast a quench leaves more disorder than a real glass has, and the composition may really crystallise or unmix.", "remarks": ["Some of these results are doubtful; see the notes after them."], "cell": "Number 2 of 5. One cell's values scatter about the glass's.", "atoms_in_the_cell": {"Sb": 42, "Te": 60}, "structure": {"method": "A learned potential's quench, last relaxed in r²SCAN+rVV10 by our DFT code.", "cubic_cell_side_angstrom": 15.313, "positions_angstrom": {"Sb": [[5.81, 15.23, 4.46], [0.22, 8.66, 11.85], [15.16, 8.47, 4.23], [1.7, 0.64, 10.2], [4.43, 4.32, 3.1], [0.32, 2.02, 6.13], [3.41, 8.44, 14.11], [8.05, 8.25, 3.43], [4.37, 6.98, 11.75], [0.33, 5.29, 3.31], [1.76, 13.91, 8.06], [9.46, 0.37, 7.06], [12.73, 11.52, 8.32], [15.09, 3.76, 11.62], [11.92, 11.0, 4.38], [7.32, 6.37, 13.07], [5.38, 11.17, 8.5], [3.65, 14.0, 0.07], [13.48, 2.65, 13.77], [10.19, 9.71, 11.9], [5.8, 11.25, 2.1], [5.62, 2.42, 14.38], [11.24, 14.23, 1.55], [5.94, 0.98, 10.02], [4.15, 3.26, 6.84], [1.88, 10.63, 1.0], [10.19, 7.6, 0.4], [12.35, 3.62, 3.17], [9.59, 1.9, 11.97], [8.74, 2.5, 3.27], [2.75, 11.58, 5.49], [1.7, 3.31, 15.13], [7.13, 13.96, 12.99], [14.11, 13.88, 11.41], [7.88, 8.91, 14.52], [11.97, 7.33, 7.03], [15.31, 5.53, 8.14], [8.37, 4.35, 8.95], [7.5, 8.23, 8.86], [14.74, 14.41, 3.45], [4.61, 7.39, 6.13], [2.51, 10.43, 12.15]], "Te": [[11.99, 8.15, 13.73], [14.52, 1.81, 9.63], [5.51, 12.53, 5.42], [3.01, 9.82, 7.76], [12.03, 0.41, 12.93], [2.76, 9.21, 3.82], [10.23, 2.68, 5.66], [9.23, 6.42, 6.94], [0.36, 11.98, 9.74], [14.69, 11.2, 4.99], [5.79, 9.51, 10.99], [12.03, 8.08, 4.27], [13.37, 11.89, 13.36], [2.04, 7.27, 10.18], [14.42, 14.91, 6.85], [9.89, 5.09, 3.05], [3.59, 1.69, 1.15], [8.32, 0.61, 14.57], [6.73, 9.4, 5.66], [10.69, 2.74, 9.3], [11.14, 4.53, 12.64], [8.65, 10.97, 9.51], [6.87, 3.35, 11.5], [6.44, 4.48, 1.07], [10.06, 11.29, 7.14], [15.14, 8.24, 7.22], [3.51, 4.04, 13.09], [0.69, 1.11, 13.67], [6.09, 14.25, 1.76], [4.61, 15.27, 12.75], [13.47, 5.79, 10.43], [10.6, 12.14, 13.28], [2.88, 0.87, 5.84], [6.95, 1.66, 7.35], [5.34, 5.99, 8.55], [12.18, 10.94, 1.59], [2.57, 6.11, 1.8], [0.87, 7.17, 14.19], [8.37, 14.82, 10.52], [10.85, 1.83, 1.36], [13.65, 5.38, 1.3], [5.22, 11.57, 14.66], [4.3, 13.37, 9.77], [3.27, 2.94, 9.51], [2.19, 13.0, 2.5], [8.54, 14.43, 4.56], [14.52, 9.39, 1.11], [8.62, 10.94, 2.21], [15.27, 2.03, 3.27], [12.36, 9.37, 10.13], [13.16, 4.81, 6.35], [6.05, 8.2, 1.36], [11.84, 13.71, 9.78], [12.0, 14.36, 4.28], [6.44, 5.68, 4.61], [2.31, 5.14, 5.84], [1.24, 12.24, 13.93], [9.06, 6.67, 10.77], [13.92, 14.55, 0.77], [9.29, 4.94, 14.69]]}}, "density": {"method": "The volume that VASP's r²SCAN+rVV10 gave after the learned potential's quench.", "known_error": "It was about 4% under the measured density in 32 chalcogenide glasses and films.", "g_per_cm3": 5.91}, "thermal_conductivity": {"method": "Calculated by the harmonic theory of Allen and Feldman, in r²SCAN+rVV10 without spin, by our plane-wave PAW DFT code. That relaxed the cell's atoms again at its volume, to 0.003 eV/Å, and found its force constants by perturbation theory, at 300 eV and Γ. They were interpolated to 4×4×4 wavevectors. The long-ranged forces of the Born charges are left out in this cell, where the filled and empty levels at that k-point, which may be a defect's, lie within 0.5 eV, and the levels there are smeared by 0.05 eV. A mode's diffusivity sums its couplings to the others by the heat flux, and we gave that sum's delta function a Gaussian's standard deviation of 0.26 meV, which is four spacings of the lower half of the modes. The modes have Bose–Einstein statistics, and the structure is frozen at every temperature. Anharmonicity, the long free paths of sound waves, any electrons' heat and a film's interfaces are left out.", "known_error": "It usually reads low, and it failed its check on changes. For about 35 chalcogenide glasses and films at room temperature, it gave a median of about 0.75 of the measured value, and 0.6 to 1.15 for eight in ten. Most bulk selenides read about 0.7, as did Ge₂Sb₂Te₅, the best-measured film, while one laboratory's films and two Te-rich glasses mostly read high. It followed the changes among bulk Ge–Ga–Se glasses, but among like tellurides it did worse than assuming none. Other temperatures are unchecked, and many such glasses soften or crystallise below 600 K.", "at_300_k_w_per_m_k": 0.156, "along_x_y_and_z_at_300_k_w_per_m_k": [0.156, 0.147, 0.165], "by_temperature_w_per_m_k": {"100 K": 0.146, "150 K": 0.152, "200 K": 0.154, "250 K": 0.155, "300 K": 0.156, "400 K": 0.156, "500 K": 0.157, "600 K": 0.157}}, "notes_on_the_results": {"remarks": ["5 of the 6 melts showed Bragg peaks at first, and ended amorphous only when cooled again, faster.", "1 of the 6 melts ended with crystallites or stacked layers, and is left out."]}, "run_times": ["r²SCAN+rVV10 relaxation, perturbation theory and Allen–Feldman sums in our DFT code (102 atoms): 3,383 s on 16 vCPUs (AMD EPYC)."]}